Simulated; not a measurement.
{"formula": "MnVF5", "space_group": "Immm", "property": "relaxed structure and formation energy", "method": {"name": "r²SCAN+U (U = 1.7 eV on Mn and 1 eV on V)", "program": "dft", "known_error": "On oxides and halides with a U in our tests, it missed measured formation enthalpies by 0.03 eV per atom and volumes by 1% on average. Its competing phases and elements may have used any of our builds. Put on one zero, their energies agreed within 0.13 meV per atom in nine of ten, but about one magnetic run in fifty ended in another state."}, "notes": ["A learned potential took the relaxation's first steps, and DFT finished it. No distortion of lower symmetry was looked for, except any that an order of spins or orbitals brings, so the crystal may be unstable against one.", "The hull is built from a list of measured and predicted phases of these elements, in the same method. Most of those were relaxed by a learned potential and then loosely by DFT, which in a few left the potential's cell as it was.", "The energies of the metals with a U, and of O₂, F₂ and Cl₂, each have a shift that is fitted to measured formation enthalpies.", "In our tests on fluorides of Cr and Co, the method favoured the metal's higher valence by about 0.2 eV per metal atom, which bears on the energy above the hull.", "A label such as F1 counts that element's sites, in the structure's order.", "The formation energy is relative to Mn's fitted energy, V's fitted energy and F₂'s fitted energy.", "Its gap is called direct or indirect in the zone of the magnetic cell, which is twice as large as the crystal's primitive cell and folds its bands.", "In our tests on five chlorides and bromides, the gap in r²SCAN with a U was up to 1.5 eV too narrow. We have tested no fluoride, whose gap may be several eV too narrow.", "r²SCAN+U can choose the wrong magnetic order, or give one to a crystal that really has none."], "caution": "Some of these results are doubtful; see the notes after them.", "structure": {"cell": {"a": 3.835, "b": 6.387, "c": 7.829}, "sites": [["Mn", "2a", 0, 0, 0], ["V", "2c", 0.5, 0.5, 0], ["F", "2d", 0.5, 0, 0.5], ["F", "4h", 0, 0.3038, 0.5], ["F", "4i", 0, 0, 0.2553]], "relaxed_in": "r²SCAN+U (U = 1.7 eV on Mn and 1 eV on V)", "before_relaxation": {"source": "a calculated one from the Alexandria database", "space_group": "Immm", "cell": {"a": 3.84, "b": 6.622, "c": 7.959}, "sites": [["Mn", "2a", 0, 0, 0], ["V", "2c", 0.5, 0.5, 0], ["F", "2d", 0.5, 0, 0.5], ["F", "4h", 0, 0.306, 0.5], ["F", "4i", 0, 0, 0.2564]]}}, "values": {"formation_energy_eV_per_atom": -3.052, "energy_above_hull_meV_per_atom": 38, "band_gap_eV": 1.75, "gap_is_direct": false, "least_direct_gap_eV": 1.79, "density_g_per_cm3": 3.48, "volume_Å3_per_atom": 13.7, "magnetic_order": "antiferromagnetic", "kind_of_order_is_decided_in_this_method": true, "net_moment_μB_per_formula_unit": 0.0, "dimensions_of_bonding": 3, "is_polar": false, "nearest_neighbours_Å": {"V–F": 1.92, "Mn–F": 2.0}, "neighbours": {"Mn": "6 F (2 at 2.00 and 4 at 2.29 Å, the nearest two 180° apart)", "V": "6 F (4 at 1.92 and 2 at 1.94 Å) [VF₆ octahedron]", "F1": "2 V at 1.92 Å (180° apart)", "F2": "1 V at 1.94 Å and 2 Mn at 2.29 Å", "F3": "1 V at 1.92 Å and 1 Mn at 2.00 Å (V–F–Mn 180°)"}, "shortest_distances_of_other_pairs_Å": {"Mn–V": 3.72, "Mn–Mn": 3.84, "V–V": 3.84}, "lowest_mixture_of_other_formulas": [{"formula": "VF3", "space_group": "R-3c", "share_of_atoms": 0.571, "formation_energy_eV_per_atom": -3.192}, {"formula": "MnF2", "space_group": "P4_2/mnm", "share_of_atoms": 0.429, "formation_energy_eV_per_atom": -2.953, "structure_is_from": "the Materials Project"}], "energy_above_that_mixture_meV_per_atom": 38}, "notes_on_the_results": {"notes": ["Through its 6 F, Mn shares edges with 2 Mn, and corners with 6 V. Through its 6 F, V shares corners with 6 Mn and 2 V (V–F–V 180°).", "Another structure of this formula, one built by analogy in space group C2/c, lies 32 meV per atom below the crystal. That structure has a formation energy of −3.084 eV per atom and 13.3 Å³ per atom, and is listed with 14 atoms in its primitive cell. On its own mesh of k-points, that structure's gap is 1.7 eV in r²SCAN+U (a full calculation may find another magnetic order, and a gap that differs by about 1 eV).", "Occupations of the d shells' natural orbitals, out of 1 for each spin, with U = 1.7 eV on Mn and 1 eV on V: Mn, majority 1.00 × 4, 0.98 and minority 0.08, 0.04, 0.03, 0.02, 0.01; V, majority 0.99 × 2, 0.22, 0.18, 0.12 and minority 0.18, 0.16, 0.09, 0.08, 0.07.", "The electrons with a U may settle in several states, and this is the lowest that a search found in this cell. The orbitals with a U have less symmetry than the starting structure, and the atoms were free to follow."]}, "run_times": {"relaxation_and_ground_state": ["The learned potential PET-OMat, first guess at the structure, which DFT may not use (7 atoms): 17 s on 4 vCPUs (AMD EPYC).", "r²SCAN+U single point, 18 runs (spin-polarised): from 7 s (7 atoms, 75 k-points, light settings) to 24 s (28 atoms, 20 k-points, light settings) on 4 vCPUs (AMD EPYC), summing to 3.5 min.", "r²SCAN+U single point (14 atoms, 288 k-points, spin-polarised): 21 s on 16 vCPUs (AMD EPYC).", "r²SCAN+U search for the lowest filling of the orbitals, 2 runs (spin-polarised, light settings): 12 s (14 atoms, 18 k-points) and 73 s (7 atoms, 32 k-points) on 4 vCPUs (AMD EPYC).", "r²SCAN+U relaxation, 2 runs (7 atoms, spin-polarised, 6 steps): 15 s (96 k-points) and 23 s (90 k-points) on 4 vCPUs (AMD EPYC).", "r²SCAN+U relaxation, 4 runs (spin-polarised): from 14 s (7 atoms, 432 k-points, 2 steps) to 84 s (28 atoms, 144 k-points, 8 steps) on 16 vCPUs (AMD EPYC), summing to 3.1 min.", "r²SCAN+U single point with band energies, 2 runs (14 atoms, 288 k-points, spin-polarised): 14 s (bands at 12 k-points) and 20 s (bands at 90 k-points) on 16 vCPUs (AMD EPYC).", "Together these used 88 vCPU-minutes."]}}